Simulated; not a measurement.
{"formula": "BaPtAs", "space_group": "P2_13", "property": "pair of antisites", "of": {"defect": "As and Pt on each other's sites", "charge": 0}, "method": {"name": "r²SCAN+rVV10 supercell, relaxed in a fixed cell", "program": "dft", "known_error": "It wasn't checked against measurement; in our tests larger cells changed it by up to 0.52 eV, and may change it by more where the two atoms aren't neighbours or leave their sites."}, "notes": ["Two nearby atoms of unlike elements, from among As, Ba and Pt, were exchanged in a supercell of 48 atoms that repeats every 11.7 Å, and all atoms were relaxed in the fixed cell.", "The values leave out spin–orbit coupling."], "caution": "The crystal's structure or ground state is in some doubt; see the notes after the results.", "structure": {"cell": {"a": 6.728}, "sites": [["Ba", "4a", 0.1132, 0.1132, 0.1132], ["Pt", "4a", 0.4034, 0.4034, 0.4034], ["As", "4a", 0.8287, 0.8287, 0.8287]], "relaxed_in": "r²SCAN+rVV10", "starting_structure": "a calculated one from the Materials Project"}, "values": {"energy_to_exchange_two_nearby_atoms_eV": 1.89}, "ground_state": {"method": "r²SCAN+rVV10", "program": "dft", "energy_above_hull_meV_per_atom": 0, "magnetic_order": "none"}, "notes_on_the_results": {"notes": ["The cheapest pair that stays exchanged is As–Pt (2.44 Å), whose exchange takes 1.89 eV.", "The mean distance to the atoms that were nearest to each site goes from 2.44 to 2.54 Å with Pt on As's site (1 As and 2 Pt, which end at 2.37 to 2.63 Å) and from 2.44 to 2.50 Å with As on Pt's site (1 Pt and 2 As, which end at 2.37 to 2.57 Å).", "A learned potential (PET-OMat) gave DFT its first guess, and found no other low minimum by pushing the atoms around this pair, leaving aside any in which it goes back. Ba–Pt (3.38 Å) and Ba–Pt (3.55 Å) don't count, since on relaxing one of the two atoms goes back to its own site. Further pairs were relaxed only with that potential, which puts As–Ba (3.31 Å), As–Ba (3.33 Å) and Ba–Pt (3.75 Å) higher, though it can misrank them.", "The remaining notes are on the crystal's structure and ground state.", "Only estimates put some other structures of this formula higher, so one may still be lower. They rest partly on a stored DFT result in the DFT code's r²SCAN, shifted by a fit to the scale of the DFT code's r²SCAN+rVV10, and partly on a structure that a learned potential relaxed, and DFT didn't."]}, "run_times": {"this_property": ["The learned potential PET-OMat, relaxations of a supercell with an antisite pair (48 atoms, 6 defect positions): 33 s on 16 vCPUs (AMD EPYC).", "r²SCAN+rVV10 relaxation in a fixed cell, 4 runs (48 atoms, 3×3×3 k-mesh): from 1.8 min (4 steps) to 5.1 min (18 steps) on 16 vCPUs (AMD EPYC), summing to 11 min.", "r²SCAN+rVV10 single point, 8 runs: from 12 s (12 atoms, 500 k-points) to 3.8 min (48 atoms, 5×5×5 k-mesh) on 16 vCPUs (AMD EPYC), summing to 14 min.", "r²SCAN+rVV10 single point (12 atoms, 108 k-points): 15 s on 4 vCPUs (AMD EPYC).", "Together these used 6.9 vCPU-hours.", "Its runs, timed or not, include those on the perfect crystal."]}}